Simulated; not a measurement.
{"formula": "Mn3GeC", "space_group": "Cmcm", "property": "relaxed structure and formation energy", "method": {"name": "r²SCAN", "program": "dft", "known_error": "On magnetic metals in our tests, it missed measured formation enthalpies by 0.08 eV per atom and volumes by 2% on average. Its competing phases and elements may have used any of our builds. Put on one zero, their energies agreed within 0.13 meV per atom in nine of ten, but about one magnetic run in fifty ended in another state."}, "notes": ["A learned potential took the relaxation's first steps, and DFT finished it. No distortion of lower symmetry was looked for, except any that an order of spins or orbitals brings, so the crystal may be unstable against one.", "The hull is built from a list of measured and predicted phases of these elements, in the same method. Most of those were relaxed by a learned potential and then loosely by DFT, which in a few left the potential's cell as it was.", "In our tests the cohesive energies of 22 transition metals missed by 0.4 eV per atom on average, and a compound carries its elements' errors in proportion.", "The states at the Fermi level are averaged over about 0.1 eV.", "A label such as Mn1 counts that element's sites, in the structure's order.", "r²SCAN can give a metal moments that are too large, or that the real one lacks, and can choose the wrong order."], "caution": "Some of these results are doubtful; see the notes after them.", "structure": {"cell": {"a": 2.95, "b": 10.315, "c": 7.769}, "sites": [["Mn", "4c", 0, 0.0405, 0.25], ["Mn", "8f", 0, 0.3725, 0.0372], ["Ge", "4c", 0, 0.7494, 0.25], ["C", "4a", 0, 0, 0]], "relaxed_in": "r²SCAN", "before_relaxation": {"source": "a calculated one from the Open Quantum Materials Database", "space_group": "Cmcm", "cell": {"a": 2.95, "b": 9.979, "c": 7.684}, "sites": [["Mn", "4c", 0, 0.0444, 0.25], ["Mn", "8f", 0, 0.3718, 0.0341], ["Ge", "4c", 0, 0.7511, 0.25], ["C", "4a", 0, 0, 0]]}}, "values": {"formation_energy_eV_per_atom": -0.151, "energy_above_hull_meV_per_atom": 0, "cohesive_energy_eV_per_atom": 4.39, "band_gap_eV": 0.0, "states_at_fermi_level_per_eV_per_atom": 0.37, "unenhanced_sommerfeld_coefficient_mJ_per_K2_per_mol_of_atoms": 0.88, "density_g_per_cm3": 7.01, "volume_Å3_per_atom": 11.82, "magnetic_order": "antiferromagnetic", "kind_of_order_is_decided_in_this_method": true, "net_moment_μB_per_formula_unit": 0.0, "dimensions_of_bonding": 3, "is_polar": false, "nearest_neighbours_Å": {"Mn–C": 1.99, "Mn–Ge": 2.55}, "neighbours": {"Mn1": "2 C at 1.99 Å (156° apart), 3 Ge (2 at 2.61 and 1 at 3.00 Å) and 10 Mn (4 at 2.81, 4 at 2.82 and 2 at 2.95 Å)", "Mn2": "2 C at 2.00 Å (95° apart), 3 Ge (2 at 2.55 and 1 at 2.56 Å) and 9 Mn at 2.69 to 2.98 Å", "Ge": "9 Mn (8 at 2.55 to 2.61 and 1 at 3.00 Å) and 2 Ge at 2.95 Å", "C": "6 Mn (2 at 1.99 and 4 at 2.00 Å) [CMn₆ octahedron, angles 85 to 95°]"}, "lowest_mixture_of_other_formulas": [{"formula": "Mn5Ge3", "space_group": "P6_3/mcm", "share_of_atoms": 0.533, "formation_energy_eV_per_atom": -0.193, "structure_is_from": "the Materials Project"}, {"formula": "Mn2C", "space_group": "Pnnm", "share_of_atoms": 0.4, "formation_energy_eV_per_atom": -0.077, "structure_is_by_analogy": true}, {"formula": "C", "share_of_atoms": 0.067}], "energy_above_that_mixture_meV_per_atom": -18}, "measured": ["Measured on Mn3GeC (I4/mcm): volume 11.68 Å³/atom (diffraction)."], "notes_on_the_results": {"notes": ["The formation energy is relative to antiferromagnetic δ-Mn (lower in r²SCAN than its usual form), diamond Ge and graphite.", "Another structure of this formula, a measured one (COD 1534293) in space group I4/mcm, lies 37 meV per atom above the crystal.", "The relaxed crystal is itself among the listed phases, one built by analogy with a form of V₃GeC.", "In its magnetic order, a distortion shifts atoms by up to 0.03 Å, which is averaged out in the structure that is given."]}, "run_times": {"relaxation_and_ground_state": ["The learned potential PET-OMat, first guess at the structure, which DFT may not use (10 atoms): 7 s on 4 vCPUs (AMD EPYC).", "r²SCAN single point, 6 runs (10 atoms): from 14 s (432 k-points, light settings) to 45 s (432 k-points, spin-polarised, light settings) on 4 vCPUs (Intel Xeon), summing to 2.9 min.", "r²SCAN single point, 19 runs (spin-polarised): from 7 s to 27 s (both of those: 20 atoms, 216 k-points, light settings) on 16 vCPUs, summing to 4.7 min.", "r²SCAN relaxation, 5 runs (spin-polarised): from 16 s (20 atoms, 168 k-points, 7 steps) to 38 s (20 atoms, 216 k-points, 6 steps) on 16 vCPUs (AMD EPYC), summing to 1.9 min.", "r²SCAN single point with band energies (20 atoms, 432 k-points, bands at 261 k-points, spin-polarised): 60 s on 16 vCPUs (AMD EPYC).", "Together these used 2.2 vCPU-hours."]}}